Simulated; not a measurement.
{"material": "amorphous SiO₂/largely crystalline HfO₂ with an oxide layer of 75% Ac and 25% Sr", "family": "dipole layers between amorphous silica and largely crystalline hafnia", "design": {"dopant": "Ac", "codopant": "Sr", "share": 25}, "added_cations_1e14_per_cm2": {"Ac": 5.44, "Sr": 1.81}, "method": "Learned potentials made this structure. NEP89 quenched the two films, and PET-MAD relaxed them, and then, with every mass set to 25 u, melted the middle of the stack at 5000 K, held it at 3200 K for 4.5 ps, cooled it to 1400 K in 9 ps and then to 100 K, and relaxed it. r²SCAN at 500 eV (PAW, Γ point, dipole correction) then relaxed it for up to 12 steps, towards 0.12 eV/Å. Atoms tagged 0 stayed where the potentials put them, and those tagged 2 moved as one body. The undoped stacks' and crystalline oxides' values were calculated beforehand in the DFT code, with the same PAW files. A threshold shift is the vacuum step of a blank, which is the same stack with a layer of HfO₂, less this stack's.", "check_against_measurements": "This method missed its check: for six elements, differences between mean shifts were 0.32 V off, where 0.25 was allowed and predicting no change gives 0.44. That supports a large change's direction, and not its size. The other quantities are unchecked. No measured shift was compared for Ac. Measured with Sr alone, in other stacks: the most negative of five caps of unknown dose (Kirsch et al., Applied Physics Letters, 2008), whose shifts were 0.25 to 0.6 V in size (Sivasubramani et al., VLSI Symposium 2007).", "limits": "There is no silicon channel, gate metal or fixed charge, and the layer was put at the interface by hand. The potentials have no explicit long-range electrostatics. PET-MAD's energies favour large dipoles more than r²SCAN's do, so it probably exaggerates differences between layers. The slab's free faces can set its gap. The melt's height is fixed by an assumed volume for each oxide, which the added thickness mostly repeats.", "note": "This is one small glass. Its step scatters from glass to glass by 0.6 to 1.2 V, depending on the layer, so only the mean of many is a prediction. A state's shares are as the DFT code divides it among the atoms, and another division would give other shares.", "zero_of_the_shifts": "The blank only adds HfO₂ to HfO₂, which should shift nothing, yet its vacuum step lies 0.26 ± 0.05 V from that of the stack with no layer, for an unknown cause. So the zero of these shifts is unsure by about that much, and those from the blank were mostly more negative than the measured ones.", "threshold_shift_of_all_cells_V": {"mean": -0.721, "standard_error": 0.079, "cells": 128, "mean_from_the_stack_with_no_layer": -0.456}, "r2SCAN": {"vacuum_step_hafnia_less_silica_eV": -1.563, "slab_gap_eV": 3.833, "highest_filled_state_shares": {"O": 0.94, "Si": 0.0, "Hf": 0.02, "Ac": 0.02, "Sr": 0.01}, "lowest_empty_state_shares": {"O": 0.39, "Si": 0.0, "Hf": 0.61, "Ac": 0.0, "Sr": 0.0}, "threshold_shift_V": 0.815, "largest_force_left_eV_per_angstrom": 0.269, "dopants": {"Ac": {"effective_coordination_number": 5.8, "oxygen_bond_angstrom": 2.529, "share_of_its_oxygens_on_Si": 0.36, "share_of_its_oxygens_on_Hf": 0.64}, "Sr": {"effective_coordination_number": 6.03, "oxygen_bond_angstrom": 2.616, "share_of_its_oxygens_on_Si": 0.54, "share_of_its_oxygens_on_Hf": 0.54}}, "Si_O_Si_bridges": 43, "oxygens_on_one_Si": 11, "O_O_bonds": 0}, "structure_from_the_learned_potentials": {"cell_angstrom": [10.5, 10.5, 29.0], "elements": "O Si Si O Si Si O O O O O O O O Si Si O Si O O Si O Si O O O O O O O O O Si Si Si Si O Si O O O O O O O O O Si Si Si O O Si O Si Si Si O O Si O Si O O O O O O O O Si O O O O Hf O Hf Hf O O Hf O O Hf O O O O O O O O O Hf O O O O Hf Hf O Hf Hf Hf O O Hf O Hf O O Hf Hf Hf O Hf O Hf Hf O Hf O O O O O O O O O O O O Hf O O Hf O O Hf Hf O O Ac Ac O O O Ac O Ac Sr O Ac O O O Ac O Sr O O", "tags": "0011110101001001111010101000011110000011100111111000010001011110000010012121122121112112222211121212122112222122222112121111111221211112222112121111111111111111111", "positions_angstrom": [[3.792, 8.636, 7.51], [7.759, 6.128, 5.777], [0.936, 1.769, 8.734], [5.843, 9.545, 12.425], [10.492, 8.7, 8.772], [2.014, 9.608, 11.056], [2.529, 9.743, 5.581], [4.215, 5.298, 9.792], [0.84, 8.974, 7.384], [9.785, 7.259, 8.892], [9.82, 1.981, 7.913], [0.315, 0.647, 5.893], [1.028, 8.859, 9.987], [5.934, 2.507, 5.487], [5.158, 8.145, 8.252], [8.157, 9.987, 10.19], [8.0, 3.058, 11.443], [3.585, 1.511, 9.53], [6.662, 4.251, 13.857], [5.305, 6.587, 7.869], [10.239, 4.645, 16.452], [7.894, 6.068, 7.388], [5.069, 5.581, 11.168], [7.062, 10.428, 5.441], [6.705, 3.144, 9.199], [6.581, 5.103, 5.329], [7.075, 1.338, 7.639], [5.059, 8.904, 5.204], [7.426, 7.683, 5.368], [5.074, 8.657, 9.772], [2.743, 8.512, 11.941], [6.919, 0.524, 9.962], [7.534, 3.995, 10.228], [0.003, 4.905, 5.916], [1.467, 10.311, 6.666], [2.9, 5.617, 5.71], [6.392, 8.9, 7.509], [5.436, 4.038, 5.794], [4.382, 4.916, 12.502], [5.332, 7.09, 11.719], [0.239, 1.296, 10.113], [0.161, 3.307, 5.763], [8.515, 2.015, 5.59], [6.583, 5.115, 10.918], [0.987, 10.369, 12.126], [2.285, 2.583, 9.33], [4.822, 1.963, 10.516], [10.37, 0.977, 11.668], [6.123, 1.637, 8.916], [7.073, 1.446, 6.021], [10.377, 5.223, 7.515], [4.625, 1.343, 8.218], [3.629, 8.592, 5.874], [8.767, 4.884, 9.605], [6.535, 8.962, 5.87], [9.963, 1.967, 6.293], [4.356, 5.309, 8.134], [4.504, 2.616, 13.689], [9.2, 5.596, 5.195], [5.048, 4.142, 13.802], [2.941, 0.19, 10.277], [5.854, 8.524, 11.187], [9.216, 9.723, 9.007], [1.372, 5.433, 5.242], [4.016, 4.548, 5.123], [2.956, 5.472, 7.336], [5.168, 4.098, 7.41], [2.117, 0.875, 7.74], [10.257, 2.189, 12.665], [3.246, 7.139, 5.303], [9.157, 5.873, 8.368], [7.489, 8.574, 10.755], [4.354, 7.473, 23.877], [9.308, 7.997, 18.534], [0.857, 10.288, 23.832], [6.03, 9.782, 19.527], [4.001, 6.388, 20.225], [0.856, 3.668, 22.342], [4.357, 8.919, 22.355], [7.573, 7.554, 15.593], [6.109, 5.083, 21.86], [2.701, 4.823, 19.61], [7.965, 6.296, 20.208], [0.045, 9.845, 17.545], [4.356, 3.667, 22.344], [3.456, 6.999, 15.419], [3.18, 3.834, 17.853], [6.108, 10.333, 21.87], [0.856, 5.033, 23.817], [7.854, 10.287, 23.831], [7.858, 5.034, 23.817], [2.607, 5.082, 21.861], [10.179, 3.868, 17.887], [2.743, 6.409, 18.089], [2.636, 7.825, 19.628], [7.854, 2.229, 23.873], [6.007, 4.949, 18.546], [7.854, 7.474, 23.875], [2.822, 9.128, 18.131], [6.105, 6.329, 23.447], [7.655, 0.878, 16.566], [4.354, 2.227, 23.875], [0.856, 8.921, 22.357], [9.777, 2.74, 19.449], [6.111, 3.02, 19.245], [2.607, 2.553, 22.06], [9.606, 7.806, 22.065], [7.856, 8.92, 22.356], [9.605, 10.333, 21.875], [9.432, 8.219, 16.509], [6.105, 7.806, 22.064], [2.606, 10.334, 21.873], [9.605, 6.328, 23.447], [9.604, 1.086, 23.456], [2.606, 6.329, 23.447], [6.499, 2.619, 17.313], [9.794, 6.915, 20.111], [0.856, 2.23, 23.872], [1.89, 9.879, 16.602], [6.106, 1.082, 23.454], [7.876, 9.353, 20.224], [2.988, 5.332, 16.46], [6.402, 10.19, 17.502], [0.373, 1.09, 19.826], [1.1, 3.55, 20.188], [4.274, 3.532, 20.232], [4.237, 9.118, 20.288], [9.605, 2.554, 22.061], [4.36, 10.285, 23.829], [0.738, 8.764, 20.238], [4.357, 5.033, 23.817], [5.872, 7.904, 18.605], [8.7, 1.196, 18.478], [2.263, 1.206, 17.227], [9.699, 10.039, 19.348], [9.607, 5.082, 21.86], [6.104, 2.554, 22.061], [7.855, 3.668, 22.342], [2.607, 7.808, 22.065], [1.151, 6.242, 19.932], [6.031, 6.369, 19.876], [2.606, 1.084, 23.455], [6.474, 1.079, 14.989], [0.856, 7.474, 23.876], [5.318, 8.425, 16.118], [9.2, 4.283, 13.141], [9.67, 6.142, 16.632], [3.617, 10.059, 15.511], [10.023, 6.575, 13.155], [6.246, 1.442, 12.477], [8.674, 9.952, 15.643], [2.757, 1.237, 19.655], [8.433, 8.47, 13.344], [0.677, 8.505, 15.422], [4.328, 1.87, 16.035], [4.542, 4.535, 15.332], [9.209, 3.836, 15.488], [1.225, 4.791, 15.734], [1.745, 7.293, 13.641], [8.924, 0.078, 11.561], [7.162, 5.006, 16.305], [7.909, 3.296, 20.153], [5.263, 1.162, 19.366]]}, "structure_after_r2SCAN": {"cell_angstrom": [10.5, 10.5, 29.0], "elements": "O Si Si O Si Si O O O O O O O O Si Si O Si O O Si O Si O O O O O O O O O Si Si Si Si O Si O O O O O O O O O Si Si Si O O Si O Si Si Si O O Si O Si O O O O O O O O Si O O O O Hf O Hf Hf O O Hf O O Hf O O O O O O O O O Hf O O O O Hf Hf O Hf Hf Hf O O Hf O Hf O O Hf Hf Hf O Hf O Hf Hf O Hf O O O O O O O O O O O O Hf O O Hf O O Hf Hf O O Ac Ac O O O Ac O Ac Sr O Ac O O O Ac O Sr O O", "tags": "0011110101001001111010101000011110000011100111111000010001011110000010012121122121112112222211121212122112222122222112121111111221211112222112121111111111111111111", "positions_angstrom": [[3.792, 8.636, 7.51], [7.759, 6.128, 5.777], [0.961, 1.777, 8.717], [5.928, 9.393, 12.486], [10.513, 8.689, 8.768], [2.09, 9.614, 10.994], [2.529, 9.743, 5.581], [4.217, 5.274, 9.777], [0.84, 8.974, 7.384], [9.796, 7.254, 8.9], [9.82, 1.981, 7.913], [0.315, 0.647, 5.893], [1.092, 8.848, 9.941], [5.934, 2.507, 5.487], [5.158, 8.145, 8.252], [8.167, 9.992, 10.125], [8.093, 2.938, 11.291], [3.606, 1.57, 9.514], [6.633, 3.998, 13.642], [5.305, 6.587, 7.869], [10.234, 4.535, 16.239], [7.894, 6.068, 7.388], [5.11, 5.514, 11.134], [7.062, 10.428, 5.441], [6.742, 3.164, 9.083], [6.581, 5.103, 5.329], [7.075, 1.338, 7.639], [5.059, 8.904, 5.204], [7.426, 7.683, 5.368], [5.094, 8.642, 9.776], [2.929, 8.551, 11.805], [6.912, 0.505, 9.926], [7.577, 3.933, 10.163], [0.003, 4.905, 5.916], [1.467, 10.311, 6.666], [2.9, 5.617, 5.71], [6.392, 8.9, 7.509], [5.436, 4.038, 5.794], [4.349, 4.913, 12.447], [5.438, 7.012, 11.665], [0.299, 1.272, 10.087], [0.161, 3.307, 5.763], [8.515, 2.015, 5.59], [6.602, 4.993, 10.905], [0.998, 10.27, 12.068], [2.298, 2.627, 9.287], [4.895, 2.032, 10.437], [10.42, 0.929, 11.631], [6.112, 1.659, 8.917], [7.073, 1.446, 6.021], [10.377, 5.223, 7.515], [4.625, 1.343, 8.218], [3.629, 8.592, 5.874], [8.783, 4.891, 9.599], [6.535, 8.962, 5.87], [9.963, 1.967, 6.293], [4.356, 5.309, 8.134], [4.434, 2.5, 13.456], [9.2, 5.596, 5.195], [5.017, 3.994, 13.651], [2.968, 0.26, 10.258], [5.912, 8.467, 11.169], [9.245, 9.727, 8.959], [1.372, 5.433, 5.242], [4.016, 4.548, 5.123], [2.956, 5.472, 7.336], [5.168, 4.098, 7.41], [2.117, 0.875, 7.74], [10.35, 2.112, 12.653], [3.246, 7.139, 5.303], [9.157, 5.873, 8.368], [7.523, 8.566, 10.675], [4.284, 7.276, 23.581], [9.182, 7.877, 18.271], [0.787, 10.09, 23.536], [5.96, 9.529, 19.151], [3.922, 6.183, 19.919], [0.786, 3.471, 22.046], [4.287, 8.722, 22.059], [7.687, 7.326, 15.151], [6.038, 4.886, 21.565], [2.615, 4.65, 19.315], [7.904, 6.111, 19.953], [-0.109, 9.702, 17.225], [4.286, 3.47, 22.049], [3.582, 6.868, 15.145], [3.136, 3.712, 17.552], [6.038, 10.135, 21.575], [0.785, 4.836, 23.521], [7.784, 10.09, 23.536], [7.788, 4.837, 23.522], [2.536, 4.884, 21.566], [10.215, 3.653, 17.611], [2.59, 6.272, 17.825], [2.553, 7.667, 19.34], [7.784, 2.032, 23.577], [5.964, 4.725, 18.286], [7.784, 7.277, 23.58], [2.617, 9.027, 17.91], [6.035, 6.132, 23.151], [7.584, 0.695, 16.336], [4.284, 2.03, 23.58], [0.786, 8.724, 22.062], [9.725, 2.556, 19.165], [6.051, 2.8, 18.946], [2.537, 2.356, 21.764], [9.536, 7.609, 21.77], [7.786, 8.723, 22.06], [9.535, 10.136, 21.58], [9.36, 8.045, 16.236], [6.035, 7.609, 21.768], [2.535, 10.137, 21.577], [9.535, 6.131, 23.152], [9.534, 0.889, 23.16], [2.536, 6.132, 23.151], [6.466, 2.43, 17.012], [9.717, 6.741, 19.783], [0.786, 2.032, 23.576], [1.76, 9.734, 16.321], [6.035, 0.885, 23.158], [7.788, 9.203, 19.949], [2.985, 5.269, 16.208], [6.412, 9.894, 17.175], [0.284, 0.908, 19.545], [1.032, 3.362, 19.92], [4.207, 3.327, 19.94], [4.164, 8.922, 19.992], [9.535, 2.357, 21.766], [4.29, 10.088, 23.533], [0.642, 8.582, 19.954], [4.287, 4.836, 23.522], [5.857, 7.668, 18.373], [8.596, 1.022, 18.205], [2.124, 1.05, 16.96], [9.598, 9.868, 19.054], [9.537, 4.884, 21.564], [6.034, 2.357, 21.765], [7.784, 3.471, 22.047], [2.536, 7.61, 21.769], [1.072, 6.057, 19.695], [5.957, 6.154, 19.603], [2.536, 0.887, 23.159], [6.262, 0.734, 14.816], [0.786, 7.276, 23.58], [5.449, 8.629, 15.124], [9.301, 4.273, 12.941], [9.665, 6.003, 16.582], [3.401, 9.925, 15.151], [10.201, 6.49, 12.779], [6.339, 1.397, 12.43], [8.564, 9.805, 15.298], [2.696, 1.025, 19.376], [8.818, 8.426, 13.098], [0.563, 8.315, 15.115], [4.164, 1.761, 15.821], [4.568, 4.369, 15.183], [9.164, 3.8, 15.268], [1.197, 4.754, 15.472], [1.885, 7.163, 13.391], [8.957, 0.065, 11.482], [7.088, 4.919, 16.063], [7.842, 3.095, 19.866], [5.178, 0.945, 18.961]]}, "run_times": ["melt and quench of 2 cells with the learned potential PET-MAD, 64 runs (163 atoms): 2,123 to 6,211 s each on 4 vCPUs (AMD EPYC, Intel Xeon).", "r²SCAN relaxation, 128 runs (163 atoms): 343 to 2,501 s each on 16 vCPUs (AMD EPYC, Intel Xeon).", "HSE06 single point, 4 runs (163 atoms): 776 to 2,224 s each on 16 vCPUs (AMD EPYC, Intel Xeon)."]}